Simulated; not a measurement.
{"formula": "Sr3Zn2P4", "space_group": "C2/m", "property": "Seebeck coefficient against doping and temperature", "of": {"carriers": "holes"}, "method": {"name": "Boltzmann equation at a constant relaxation time, on HSE06's bands with spin–orbit coupling, as our own script fitted them to its levels and r²SCAN's", "program": "The DFT code and BoltzTraP2 26.3.1", "known_error": "In our tests on five undoped semimetals at 300 K, it had the wrong sign in two, and missed the measured coefficients by 8 to 79 μV/K, while it gave another, Fe₂VAl, a false gap of about 1 eV. In later tests with the DFT code on ScAs and WSi₂, whose bands overlap by over 1 eV, it had the right signs, and missed their small coefficients by up to 7 μV/K. In our tests on 16 doped crystals with gaps under 1 eV in r²SCAN, it missed 66 measured coefficients by 20 μV/K in the median, and nine in ten by under 70."}, "notes": ["BoltzTraP2 interpolated the bands from 352 k-points that symmetry leaves distinct, and misses further points near the edges by about 2 meV.", "The undoped values hang on the gap, and the coefficient above all on the assumption that electrons and holes have the same relaxation time.", "Each mass is that of one parabolic band with as many holes and the same conductivity or Seebeck coefficient. Those are of the holes alone, and count the undoped crystal's own among them.", "While one sign of carrier conducts, the coefficient depends on how the relaxation time changes with energy, and not on its length. The second set of values has scattering in proportion to the density of states, which in doped crystals missed measurements by more, nearly always falling short, and sometimes had the wrong sign.", "The highest power factor is sought among the dopings of 10¹⁷ to 10²¹ per cm³ that give the coefficient the carriers' own sign, and leave the Fermi level within 0.5 eV of the gap.", "Doping only moves the Fermi level in the static crystal's bands, which is crude at 10²¹ per cm³. Phonon drag and polarons are left out, and whether the crystal can be so doped or so heated isn't calculated."], "caution": "Some of these results are doubtful; see the notes after them.", "values": {"net_doping_per_cm3": [1e+18, 1e+19, 1e+20, 1e+21], "seebeck_coefficient_microvolt_per_K": {"300 K": [415, 238, 80, null], "600 K": [56, 236, 140, null], "900 K": [13, 80, 168, 41]}, "seebeck_coefficient_with_scattering_by_density_of_states_microvolt_per_K": {"300 K": [367, 189, 39, null], "600 K": [128, 216, 94, null], "900 K": [51, 98, 126, 2]}, "seebeck_coefficient_by_axis_microvolt_per_K": {"best conducting": {"300 K": [429, 244, 80, null], "600 K": [168, 270, 141, null], "900 K": [116, 165, 175, 41]}, "second": {"300 K": [392, 229, 82, null], "600 K": [-88, 175, 142, null], "900 K": [-106, -35, 158, 33]}, "third": {"300 K": [408, 224, 54, null], "600 K": [247, 245, 99, null], "900 K": [192, 196, 133, 142]}}, "conductivity_over_relaxation_time_1e18_per_ohm_m_s": {"300 K": [0.075, 0.73, 6.9, null], "600 K": [0.5, 0.84, 6.3, null], "900 K": [1.9, 2.0, 6.0, 36]}, "conductivity_over_relaxation_time_by_axis_1e18_per_ohm_m_s": {"best conducting": {"300 K": [0.14, 1.4, 13, null], "600 K": [0.79, 1.5, 12, null], "900 K": [2.8, 3.2, 11, 71]}, "second": {"300 K": [0.079, 0.73, 6.6, null], "600 K": [0.68, 0.89, 6.2, null], "900 K": [2.6, 2.5, 6.0, 35]}, "third": {"300 K": [0.011, 0.1, 0.79, null], "600 K": [0.045, 0.096, 0.63, null], "900 K": [0.13, 0.15, 0.52, 2.3]}}, "undoped_seebeck_coefficient_microvolt_per_K": {"300 K": 28, "600 K": 15, "900 K": 5}, "undoped_seebeck_coefficient_with_scattering_by_density_of_states_microvolt_per_K": {"300 K": 246, "600 K": 100, "900 K": 45}, "undoped_seebeck_coefficient_by_axis_microvolt_per_K": {"best conducting": {"300 K": 192, "600 K": 136, "900 K": 110}, "second": {"300 K": -170, "600 K": -129, "900 K": -113}, "third": {"300 K": 349, "600 K": 241, "900 K": 191}}, "undoped_conductivity_over_relaxation_time_1e18_per_ohm_m_s": {"300 K": 0.015, "600 K": 0.49, "900 K": 1.9}, "undoped_conductivity_over_relaxation_time_by_axis_1e18_per_ohm_m_s": {"best conducting": {"300 K": 0.023, "600 K": 0.75, "900 K": 2.8}, "second": {"300 K": 0.022, "600 K": 0.69, "900 K": 2.7}, "third": {"300 K": 0.0016, "600 K": 0.042, "900 K": 0.12}}, "undoped_carriers_of_each_sign_per_cm3": {"300 K": 1.1e+17, "600 K": 3.9e+18, "900 K": 1.6e+19}, "fermi_level_below_the_valence_band_top_eV": {"300 K": [-0.06, 0.0, 0.12, null], "600 K": [-0.1, -0.05, 0.1, null], "900 K": [-0.1, -0.08, 0.07, 0.49]}, "conductivity_mass_in_electron_masses": {"300 K": [0.38, 0.38, 0.41, null], "600 K": [0.41, 0.41, 0.45, null], "900 K": [0.46, 0.46, 0.49, 0.78]}, "seebeck_mass_in_electron_masses": {"300 K": [0.61, 0.62, 0.6, null], "600 K": [0.61, 0.61, 0.6, null], "900 K": [0.59, 0.59, 0.59, 0.45]}, "highest_power_factor_over_relaxation_time_1e10_W_per_m_K2_s": {"300 K": 5.3, "600 K": 12, "900 K": 18}, "doping_at_that_power_factor_per_cm3": {"300 K": 4e+19, "600 K": 9e+19, "900 K": 2e+20}, "seebeck_coefficient_at_that_power_factor_microvolt_per_K": {"300 K": 142, "600 K": 148, "900 K": 141}, "gap_of_these_bands_eV": 0.26}, "structure": {"cell": {"a": 15.799, "b": 4.2, "c": 6.749, "beta": 112.94}, "sites": [["Sr", "2a", 0, 0, 0], ["Sr", "4i", 0.143, 0, 0.5756], ["Zn", "4i", 0.3287, 0, 0.0339], ["P", "4i", 0.2061, 0, 0.1783], ["P", "4i", 0.4897, 0, 0.3253]], "relaxed_in": "r²SCAN", "starting_structure": "a calculated one, made by putting other elements into a structure from the Materials Project or the Crystallography Open Database and relaxing it with the learned potential PET-OMat"}, "ground_state": {"method": "r²SCAN", "program": "dft", "energy_above_hull_meV_per_atom": 2, "magnetic_order": "none"}, "notes_on_the_results": {"notes": ["The bands are r²SCAN's, corrected by a fit to HSE06's own levels at 73 k-points. Near the edges the fit misses a point that is left out of it by about 15 meV, on average.", "The bands have a gap of 0.26 eV, against an overlap of 0.08 eV in r²SCAN with spin–orbit coupling.", "Within 0.3 eV of their top, the valence bands have maxima at the zone-boundary point k = (1, 0, −0.5) (one valley). Here k is in the reciprocal axes of the conventional cell. Valleys with a barrier of under 15 meV between them count as one.", "If the real crystal has a gap, even HSE06 may leave it too narrow or closed, since the structure was relaxed without one, which can move the bonds that set it.", "The undoped crystal's own electrons and holes change the coefficient by 10 μV/K or more up to 10¹⁸ per cm³ at 300 K, up to 10¹⁹ at 600 K and up to 10²⁰ at 900 K, and the second set's often at heavier doping and lower temperature too. Those values hang on the gap, and on giving electrons and holes the same relaxation time.", "A null Seebeck coefficient at one doping is where the Fermi level would lie over 0.5 eV beyond the gap, which wasn't calculated.", "The values without an axis are for grains of all orientations side by side. In so low a symmetry the axes are the conductivity's principal ones, which are found anew at each doping and temperature. It can conduct under 5% as well along the third as it does at best, so the coefficient there is of little use, and a few carriers of the other sign can set it.", "The remaining notes are on the crystal's structure and ground state.", "The ground state's bands, in r²SCAN, touch or overlap only slightly, and that functional can close a real gap."]}, "run_times": {"this_property": ["r²SCAN+SOC single point with band energies, 7 runs (9 atoms, 240 k-points): from 15 s (bands at 13 k-points) to 33 s (bands at 116 k-points) on 16 vCPUs (AMD EPYC), summing to 2.8 min.", "Gaussian-process model of a hybrid's correction to the bands, 5 runs: 1 s each on 4 vCPUs (AMD EPYC), summing to 5 s.", "HSE06+SOC single point with band energies, 4 runs (9 atoms, 36 k-points, light settings): from 64 s (bands at 14 k-points) to 69 s (bands at 18 k-points) on 16 vCPUs (AMD EPYC), summing to 4.4 min.", "BoltzTraP2, band interpolation and Boltzmann transport (9 atoms, 6 bands, 352 irreducible k-points): 16 s on 4 vCPUs (AMD EPYC).", "BoltzTraP2, band interpolation and search for valleys (9 atoms, 6 bands, 352 irreducible k-points): 13 s on 4 vCPUs (AMD EPYC).", "Together these used 1.9 vCPU-hours."]}}